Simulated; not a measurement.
{"formula": "WPO5", "space_group": "P2_12_12_1", "property": "vacancy", "of": {"defect": "P vacancy", "charge": 0}, "method": {"name": "r²SCAN+U (U = 3 eV on W) supercell, relaxed in a fixed cell", "program": "dft", "known_error": ""}, "notes": ["Only the neutral defect was calculated, though in a crystal with a gap a charged one may cost less.", "An element's sites are numbered in the order in which the structure lists them.", "The values leave out spin–orbit coupling.", "The remaining notes are on the crystal's structure and ground state.", "A real form can lie above another if it is made at high pressure or temperature. DFT can also misrank two forms, as r²SCAN puts rutile above anatase, and hcp Co above bcc.", "The gap in r²SCAN+U may be too narrow, but a U on Mo or W can also open a gap in a crystal that is really a metal.", "The magnetic orders were compared without spin–orbit coupling, which is strong on W, and can change which is lowest.", "r²SCAN+U can choose the wrong magnetic order, or give one to a crystal that really has none.", "A U can give moments to a compound with one d electron that really has none, as it does the metal SrVO₃, and VO₂, whose ions really pair.", "With a U, an order of the d orbitals can distort a crystal far more than it really does."], "caution": "Some of these results are doubtful; see the notes after them.", "values": {"formation_energy_with_its_atom_put_in_its_element_eV": null, "element_as": null, "change_of_net_moment_muB": null}, "structure": {"cell": {"a": 5.285, "b": 12.313, "c": 13.058}, "sites": [["W", "4a", 0.2437, 0.1003, 0.3998], ["W", "4a", 0.2467, 0.4016, 0.4044], ["P", "4a", 0.2261, 0.3684, 0.7699], ["P", "4a", 0.2326, 0.1313, 0.7698], ["O", "4a", 0.0263, 0.0784, 0.5182], ["O", "4a", 0.027, 0.4207, 0.5109], ["O", "4a", 0.0289, 0.6194, 0.7763], ["O", "4a", 0.042, 0.8795, 0.7697], ["O", "4a", 0.0561, 0.881, 0.1931], ["O", "4a", 0.0774, 0.6192, 0.1875], ["O", "4a", 0.2281, 0.5583, 0.3618], ["O", "4a", 0.2325, 0.942, 0.3624], ["O", "4a", 0.248, 0.7501, 0.3184], ["O", "4a", 0.2493, 0.2505, 0.4188]], "relaxed_in": "r²SCAN+U (U = 3 eV on W)", "starting_structure": "a measured one from the Crystallography Open Database"}, "ground_state": {"method": "r²SCAN+U", "program": "dft", "energy_above_hull_meV_per_atom": 18, "magnetic_order": "ferromagnetic", "kind_of_order_is_decided_in_this_method": false}, "notes_on_the_results": {"notes": ["Those differ slightly, which adds to the error of any difference between the runs, and can by itself fail a check.", "Its energy isn't settled. It changes the moments of atoms over 5.0 Å away by up to 0.6 μB, so the supercell has left the crystal's magnetic state. It changes how the orbitals are filled over 5.0 Å away, so the supercell has left the crystal's state. In a supercell of 112 atoms that repeats every 10.6 Å, the calculation gave 4.71 eV for the vacancy on P1, against black P (space group Cmce; measured enthalpies usually start from red P or else from white P, which lies higher). The cell's net moment changed by −5.00 μB. A lone vacancy's energy in this crystal may be very different, so nothing here counts as a value. A learned potential (PET-OMat) gave DFT its first guess. 20 further starting structures for DFT had a new bond or two between the vacancy's anions, or one anion moved into the empty site. One of the first kind gave the lowest form, though those anions moved apart again.", "The remaining notes are on the crystal's structure and ground state.", "The crystal's relaxation began in space group Pnma with 56 atoms in the primitive cell, and didn't keep that symmetry.", "The crystal lies 18 meV per atom above another structure of this formula, one from the Materials Project in space group P2_12_12_1 too but with its atoms arranged differently.", "The magnetic order is undecided, since the lowest states are too close to rank with confidence."]}, "run_times": {"this_property": ["The learned potential PET-OMat, relaxations of a supercell with a vacancy (111 atoms, 2 defect positions): 6.1 min on 16 vCPUs (Intel Xeon).", "r²SCAN+U relaxation in a fixed cell, 23 runs (111 atoms, 4 k-points, spin-polarised): from 2.6 min (14 steps) to 28 min (46 steps) on 16 vCPUs, summing to 3.1 h.", "r²SCAN+U single point, 41 runs (spin-polarised): from 20 s (56 atoms, 8 k-points) to 2.5 min (112 atoms, 12 k-points) on 16 vCPUs, summing to 48 min.", "r²SCAN+U single point (111 atoms, 4 k-points, spin-polarised): 4.5 min on 16 vCPUs (AMD EPYC).", "r²SCAN+U relaxation in a fixed cell, with its SCF unconverged (112 atoms, 4 k-points, spin-polarised): 16 min on 16 vCPUs (Intel Xeon).", "r²SCAN+U relaxation in a fixed cell (112 atoms, 4 k-points, spin-polarised, 23 steps): 3.4 h on 32 vCPUs (AMD EPYC).", "Together these used 179 vCPU-hours.", "Its runs, timed or not, include those on the perfect crystal, but not any shared ones behind its element's energy."]}}